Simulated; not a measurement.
{"formula": "K4Cr3Cl10", "space_group": "I4/mmm", "property": "magnetic ground state among collinear orders", "method": {"name": "r²SCAN+U+rVV10 (U = 1 eV on Cr)", "program": "dft", "known_error": "On oxides and halides with a U in our tests, it told rightly whether a magnet has a net moment or is an antiferromagnet in 158 of 184, missed measured ordered moments by 0.3 μB on average, and gave an order to 10 of 11 that really have none. Its competing phases and elements may have used any of our builds. Put on one zero, their energies agreed within 0.13 meV per atom in nine of ten, but about one magnetic run in fifty ended in another state."}, "notes": ["The moments are spins alone, and a site's is that within a sphere whose radius is about 0.4 of its atom's shortest bond.", "A label such as Cr1 counts that element's sites, in the structure's order.", "The polarisation is averaged over about 0.1 eV."], "caution": "Some of these results are doubtful; see the notes after them.", "values": {"magnetic_order": "ferromagnetic", "kind_of_order_is_decided_in_this_method": false, "net_moment_μB_per_formula_unit": 12.0, "magnetisation_T": 0.33, "site_moments_μB": {"Cr1": 3.62, "Cr2": 3.47}, "spin_polarisation_at_fermi_level_percent": 100, "whole_band_gap_of_the_insulating_spin_eV": 5.37, "list_of_orders": [{"order": "parallel spins", "energy_meV_per_magnetic_atom": 0}, {"order": "spins opposed in none of the Cr1–Cr1 pairs at 4.92 Å, none of the Cr2–Cr2 pairs at 4.92 Å, none of the Cr1–Cr2 pairs at 4.95 Å and all of the Cr2–Cr2 pairs at 8.30 Å", "energy_meV_per_magnetic_atom": 0.1}, {"order": "spins opposed in none of the Cr1–Cr1 pairs at 4.92 Å, none of the Cr2–Cr2 pairs at 4.92 Å, half of the Cr1–Cr2 pairs at 4.95 Å and all of the Cr2–Cr2 pairs at 8.30 Å", "energy_meV_per_magnetic_atom": 28}, {"order": "spins opposed in all of the Cr1–Cr1 pairs at 4.92 Å, all of the Cr2–Cr2 pairs at 4.92 Å, all of the Cr1–Cr2 pairs at 4.95 Å and half of the Cr2–Cr2 pairs at 8.30 Å", "energy_meV_per_magnetic_atom": 214}]}, "structure": {"cell": {"a": 4.923, "c": 34.893}, "sites": [["K", "4e", 0, 0, 0.2997], ["K", "4e", 0, 0, 0.431], ["Cr", "2a", 0, 0, 0], ["Cr", "4e", 0, 0, 0.142], ["Cl", "4c", 0, 0.5, 0], ["Cl", "4e", 0, 0, 0.0725], ["Cl", "4e", 0, 0, 0.2117], ["Cl", "8g", 0, 0.5, 0.1402]], "relaxed_in": "r²SCAN+U+rVV10 (U = 1 eV on Cr)", "starting_structure": "a calculated one from the Alexandria database"}, "ground_state": {"method": "r²SCAN+U+rVV10", "program": "dft", "energy_above_hull_meV_per_atom": 25}, "notes_on_the_results": {"notes": ["By their coarse meshes of k-points, the list's energies can be several meV off.", "The magnetic order is undecided, since the lowest states are too close to rank with confidence. One of them has opposed spins and no net moment, and the values are for another. The pairs that Cl bridges at over 140° are Cr–Cl–Cr at 4.92 Å (177 to 180°) and 4.95 Å (180°).", "This is the lowest state found from ten collinear starts. The list's distances and energies, per Cr, are from rougher runs with fewer k-points, on the structure relaxed from parallel spins. With the full k-points, and relaxed only where that promised a gain, the best other state lies within 0.1 meV per Cr of it. The list leaves out further states, from +28 up.", "The Cr ions lie on a symmetry axis and, by a rough count from the net moment, may have their d level partly filled, and no run started from a Jahn–Teller distortion that alternates from ion to ion. So r²SCAN+U+rVV10 could have missed a gap that needs such a distortion, or an order of the orbitals or charges.", "The electrons with a U may settle in several states, and this is the lowest that a search found in this cell.", "It is a half-metal, with its gap in the minority spin.", "The crystal comes out as a metal with its U, which suits insulators: a U favours moments, and an order of charges or orbitals that would open a gap can be missed."]}}